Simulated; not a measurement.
{"formula": "C6H6N4O3Pb", "space_group": "P-1", "property": "doping limits", "method": {"name": "r²SCAN+rVV10 supercells of the charged native defects, at one k-point, corrected for their size, and set against HSE06's band edges", "program": "VASP 6.6.1, with our DFT code for the band edges and the permittivity, and pydefect 0.10.1 for the correction", "known_error": "Where two crystals' limits differed by 0.75 eV or more, the one with the lower value had reached the higher measured carrier density in 26 of 26 p-type pairs, mostly against three oxides, and 36 of 47 n-type ones, and in wide gaps the limits can be too hopeful by 0.7 eV or more."}, "notes": ["A limit is the Fermi level at which the first of these native defects costs nothing, and says nothing of whether a dopant dissolves or is shallow.", "The remaining notes are on the crystal's structure and ground state.", "r²SCAN makes azides too stable beside N₂. So an azide can seem stable though the real one would release energy by giving off N₂.", "The gap in r²SCAN+rVV10 is typically 20 to 30% too narrow, by our tests."], "caution": "Some of these results are doubtful; see the notes after them.", "structure": {"cell": {"a": 6.864, "b": 7.92, "c": 8.559, "alpha": 87.19, "beta": 70.17, "gamma": 69.75}, "sites": [["Pb", "2i", 0.0627, 0.4114, 0.2236], ["C", "2i", 0.1636, 0.9075, 0.6363], ["C", "2i", 0.1626, 0.2216, 0.6051], ["C", "2i", 0.2291, 0.0339, 0.5339], ["C", "2i", 0.3257, 0.6893, 0.4183], ["C", "2i", 0.3478, 0.9822, 0.3655], ["C", "2i", 0.3972, 0.807, 0.3069], ["O", "2i", 0.0701, 0.2532, 0.7622], ["O", "2i", 0.1926, 0.343, 0.51], ["O", "2i", 0.2069, 0.1053, 0.017], ["N", "2i", 0.2088, 0.7389, 0.58], ["N", "2i", 0.21, 0.5351, 0.9174], ["N", "2i", 0.3157, 0.6284, 0.9093], ["N", "2i", 0.4226, 0.7165, 0.9025], ["H", "2i", 0.0662, 0.9442, 0.7672], ["H", "2i", 0.1612, 0.1453, 0.9207], ["H", "2i", 0.2842, 0.9754, -0.0049], ["H", "2i", 0.3615, 0.5504, 0.379], ["H", "2i", 0.4036, 0.0774, 0.283], ["H", "2i", 0.4917, 0.7609, 0.1775]], "relaxed_in": "r²SCAN+rVV10", "starting_structure": "a measured one from the Crystallography Open Database"}, "values": {"host_band_gap_eV": 3.6, "p_type_limit_above_valence_band_eV": null, "n_type_limit_below_conduction_band_eV": 1.66, "growth_for_these_limits": "the one that needs the least gas"}, "ground_state": {"method": "r²SCAN+rVV10", "program": "our DFT code", "energy_above_hull_meV_per_atom": 235, "magnetic_order": "none"}, "notes_on_the_results": {"notes": ["The limits are from vacancies of Pb, C, O, N and H; the vacancies of whole C₆NH₄O₂, H₂O and N₃ groups; interstitial Pb, C, O, N and H; the antisites Pb on C, Pb on O, Pb on N, Pb on H, C on Pb, C on O, C on N, C on H, O on Pb, O on C, O on N, O on H, N on Pb, N on C, N on O, N on H, H on Pb, H on C, H on O and H on N. Of the sites of C, N and H, only three each were calculated. Net charges are in brackets, with any spin. The elements' usual charges are no guide here, so each is taken with its electrons paired at growing charges of both signs, up to one that is too great for it, and beyond 4 only as far as its ions' full charges lead. Unpaired electrons are tried where one of those states has a level for them. A listed state needn't be the defect's stable one anywhere in the gap, and at a high charge may include carriers that the host traps beside it. A defect that rebuilds its bonds in a way that wasn't calculated may cost less, which would make a limit too hopeful. No group was calculated as an interstitial. The supercell has 120 atoms, and its images lie 10.6 Å apart. There, at one mean-value k-point, away from Γ, VASP relaxed 635 defect structures with PBEsol, and then, with r²SCAN+rVV10, each defect's best at each charge that it held. A relaxation stops, often at its first step in the second functional, once it is predicted to gain under 4 meV more in the first or 8 meV in the second, and that gain is counted. One that runs out of steps may have up to 50 meV left. The size correction (after Kumagai and Oba) uses a static permittivity of 6.1 to 11.1 by axis.", "Aligned by the mean electrostatic potential, HSE06's valence-band top lies 0.43 eV below r²SCAN+rVV10's, and its conduction-band bottom 0.44 eV above r²SCAN+rVV10's, whose gap is 2.73 eV with the supercell's settings. These values leave out spin–orbit coupling, which hardly changes the ground state's gap. The chemical potentials are bounded by the crystal's competing phases, calculated in our DFT code with r²SCAN+rVV10 at 0 K, and by H₂, N₂ and O₂ at 1000 K and 1 bar, with free energies from CODATA and the NIST-JANAF tables. Any lower form of its own formula is ignored. These energies put the crystal 235 meV per atom above its competing phases of other formulas, so it is taken as level with them, which narrows the chemical potentials' range or fixes them. No growth is in equilibrium with so unstable a crystal. Its own atoms' chemical potentials are on average 0.23 eV higher than those that are used, and one element's may be many times that, which could shift a limit either way. By that average the C₆NH₄O₂ vacancy, which sets the p-type limit, would cost 3.1 eV more. So that limit doesn't count as a value, by any hybrid's band edges.", "p-type limit, only for information: 3.67 eV, counted from the valence-band top into the gap. With the Fermi level there, the C₆NH₄O₂ vacancy (+) costs nothing. This is with chemical potentials, counted from the elements at 0 K, of −0.17 eV for Pb, 0.00 eV for C, −2.49 eV for O, −0.10 eV for N and −0.47 eV for H, in equilibrium with elemental C, solid C₃H₆N₆, solid Pb₂O(CO₃) from the Materials Project, solid NH₄CH₂O₂N from the Materials Project and solid PbCO₃ from the Materials Project. By these energies the crystal can't form from H₂, N₂ and O₂ at 1000 K and 1 bar (−0.71 eV for H, −1.03 eV for N and −1.10 eV for O), so the growth that needs the least of those gases is taken, whether or not it is the best. For p-type doping it is usually the worst.", "In that growth, with the Fermi level at the valence-band top, the formation energies, in the order in which the donors would pin it, are −3.67 eV for the C₆NH₄O₂ vacancy (+), −3.09 eV for the N vacancy (+), −2.95 eV for the N₃ vacancy (+), −1.94 eV for interstitial N (+), −1.30 eV for N on C (+), −1.09 eV for interstitial H (+), −1.00 eV for Pb on H (+), −0.79 eV for H on O (+), −0.76 eV for H on C (+), −1.36 eV for Pb on C (2+), −1.16 eV for Pb on H (2+, spin 1/2), −0.84 eV for interstitial Pb (2+), −0.81 eV for Pb on O (2+), −0.40 eV for O on N (+), −1.01 eV for Pb on H (3+), −0.49 eV for C on H (2+, spin 1/2), 0.07 eV for O on C (2+), 0.10 eV for the O vacancy (2+), 0.50 eV for O on C (+, spin 1/2), 1.68 eV for C on H (3+), 0.61 eV for interstitial Pb (+, spin 1/2), 1.23 eV for C on O (2+), 1.27 eV for C on N (2+, spin 1/2), 1.93 eV for N on H (3+, spin 1/2), 0.78 eV for C on N (+, spin 1), 2.46 eV for interstitial N (3+), 2.55 eV for C on O (3+, spin 1/2), 0.95 eV for the O vacancy (+, spin 1/2), 1.92 eV for the C vacancy (2+), 1.01 eV for interstitial O (+, spin 1/2), 1.03 eV for Pb on O (+, spin 1/2), 2.08 eV for N on H (2+), 2.16 eV for interstitial C (2+), 4.38 eV for C on O (4+), 2.42 eV for interstitial N (2+, spin 1/2), 2.58 eV for Pb on N (2+, spin 1/2), 1.36 eV for N on O (+), 2.79 eV for interstitial O (2+), 1.45 eV for C on H (+), 1.61 eV for C on O (+, spin 1/2), 5.38 eV for O on H (3+, spin 1), 1.91 eV for the H vacancy (+), 4.56 eV for O on H (2+, spin 3/2), 2.43 eV for interstitial C (+, spin 1/2), 2.49 eV for N on H (+, spin 1/2), 2.70 eV for O on H (+), 3.08 eV for Pb on N (+) and 6.79 eV for N on Pb (+). Where a defect costs more at a greater charge, by these energies it never takes that charge with the Fermi level in the gap. For a lower form of the O vacancy (2+), a lower form of the H vacancy (+), a lower form of interstitial C (2+), interstitial C (4+), a lower form of interstitial O (2+), a lower form of Pb on C (2+), Pb on C (4+), Pb on O (4+), Pb on O (3+), a lower form of Pb on N (+), Pb on N (3+), C on Pb (2+), C on N (3+), a lower form of C on H (3+), a lower form of O on C (2+), O on C (4+), a lower form of N on H (2+), a lower form of H on C (+), H on C (3+), H on N (2+) and H on N (4+) there is only a rough estimate from PBEsol, by which each would pin the Fermi level later. Around the C₆NH₄O₂ vacancy (+), its 8 nearest C (at first 3.26 to 3.92 Å away) move by up to 0.3 Å inwards, its 3 nearest H (at first 3.44 to 3.81 Å away) move by up to 0.3 Å outwards and 0.3 Å inwards, its nearest N (at first 3.52 Å away) moves about 0.2 Å inwards, and its nearest O (at first 3.68 Å away) moves about 0.05 Å inwards, counted from where the group's middle was.", "n-type limit: 1.66 eV, counted from the conduction-band bottom into the gap. With the Fermi level there, C on N (−) costs nothing. This is in the same growth.", "In that growth, with the Fermi level at the conduction-band bottom, the formation energies, in the order in which the acceptors would pin it, are −1.66 eV for C on N (−), −0.90 eV for O on H (−), −0.79 eV for O on N (−), −0.34 eV for N on O (−), −0.27 eV for N on C (−), −0.17 eV for interstitial H (−), −0.16 eV for H on C (−), −0.05 eV for the H vacancy (−), 0.04 eV for the C vacancy (2−), 0.15 eV for N on H (2−), 0.17 eV for interstitial O (2−), 0.21 eV for the Pb vacancy (2−), 0.13 eV for the N vacancy (−), 1.16 eV for H on C (3−), 1.82 eV for H on N (4−), 1.49 eV for interstitial N (3−), 1.63 eV for H on N (3−, spin 1/2), 0.68 eV for N on H (−, spin 1/2), 1.68 eV for interstitial N (2−, spin 1/2), 0.94 eV for H on Pb (−), 1.88 eV for C on O (2−), 1.89 eV for Pb on C (2−), 1.98 eV for interstitial C (2−), 2.32 eV for H on C (2−, spin 1/2), 2.61 eV for the O vacancy (2−), 2.66 eV for H on N (2−), 1.36 eV for interstitial O (−, spin 1/2), 2.88 eV for C on H (2−, spin 1/2), 4.47 eV for C on H (3−), 6.48 eV for Pb on O (4−), 4.91 eV for N on Pb (3−), 5.02 eV for Pb on O (3−, spin 1/2), 1.78 eV for interstitial N (−), 3.60 eV for O on C (2−), 1.92 eV for H on O (−), 1.95 eV for the C vacancy (−, spin 1/2), 2.13 eV for interstitial C (−, spin 1/2), 4.28 eV for O on Pb (2−), 2.18 eV for Pb on H (−), 2.22 eV for the O vacancy (−, spin 1/2), 4.56 eV for Pb on O (2−), 4.75 eV for N on Pb (2−, spin 1/2), 2.70 eV for H on N (−, spin 1/2), 5.48 eV for C on Pb (2−), 2.98 eV for C on O (−, spin 1/2), 3.18 eV for C on H (−), 3.26 eV for Pb on C (−, spin 1/2), 3.36 eV for Pb on N (−), 4.09 eV for N on Pb (−), 4.54 eV for Pb on O (−, spin 1/2), 4.91 eV for C on Pb (−, spin 1/2), 5.24 eV for O on C (−, spin 1/2) and 6.23 eV for O on Pb (−, spin 1/2). Where a defect costs more at a greater charge, by these energies it never takes that charge with the Fermi level in the gap. For a lower form of interstitial C (2−), Pb on N (3−), a lower form of C on Pb (2−), a lower form of C on H (−), a lower form of O on C (2−), a lower form of N on Pb (−), a lower form of N on H (2−), N on H (4−) and a lower form of H on N (2−) there is only a rough estimate from PBEsol, by which each would pin the Fermi level later. C on N (−) has 2 N at 1.21 to 1.25 Å, where N had 2 N at 1.17 Å.", "HSE06 often falls short in a gap this wide. DD-RSH-CAM, a hybrid whose exact exchange follows the crystal's screening in r²SCAN, puts the band edges 5.0 eV apart, by our DFT code and without spin–orbit coupling. In oxides that is often 0.5 eV or more too wide. With its edges in place of HSE06's, the same defects would give a p-type limit of 4.45 eV and an n-type limit of 2.32 eV. In our tests on four oxides and nitrides, published n-type limits lay within about 0.2 eV of DD-RSH-CAM's, and three p-type ones between the two hybrids'.", "The Pb vacancy (2+), the Pb vacancy (+), the C vacancy (4+), the C vacancy (+), the O vacancy (4+), the N vacancy (3+), the N vacancy (2+), the H vacancy (3+), the H vacancy (2+), the C₆NH₄O₂ vacancy (3+), the H₂O vacancy (2+), the H₂O vacancy (+), the N₃ vacancy (3+), the N₃ vacancy (2+), interstitial Pb (4+), interstitial O (4+), interstitial O (3+), interstitial H (3+), interstitial H (2+), Pb on O (6+), Pb on O (5+), Pb on N (5+), C on Pb (4+), C on O (6+), C on N (5+), O on Pb (2+), O on Pb (+), O on N (3+), O on N (2+), O on H (4+), N on Pb (3+), N on Pb (2+), N on C (3+), N on C (2+), N on O (3+), N on O (2+), N on H (4+), H on Pb (+), H on O (3+), H on O (2+) and the Pb vacancy (−) are left out, since each doesn't hold that charge here, and takes electrons from the valence band or from distant atoms. The Pb vacancy (4−), the Pb vacancy (3−), the C vacancy (4−), the C vacancy (3−), the O vacancy (4−), the O vacancy (3−), the N vacancy (3−), the N vacancy (2−), the H vacancy (3−), the H vacancy (2−), the C₆NH₄O₂ vacancy (−), the H₂O vacancy (2−), the H₂O vacancy (−), the N₃ vacancy (−), interstitial Pb (2−), interstitial Pb (−), interstitial C (4−), interstitial C (3−), interstitial O (4−), interstitial O (3−), interstitial H (3−), interstitial H (2−), Pb on C (4−), Pb on C (3−), Pb on H (3−), Pb on H (2−), C on Pb (4−), C on Pb (3−), C on O (4−), C on O (3−), C on N (3−), C on N (2−), O on Pb (4−), O on Pb (3−), O on C (4−), O on C (3−), O on N (3−), O on N (2−), O on H (3−), O on H (2−), N on Pb (5−), N on Pb (4−), N on C (3−), N on C (2−), N on O (3−), N on O (2−), H on Pb (3−), H on Pb (2−), H on O (3−) and H on O (2−) are left out, since each doesn't hold that charge here, and gives electrons to the conduction band or to distant atoms. Pb on C (3+) is left out, since it gave no energy, so a limit may in truth lie deeper in the gap. Whether a defect holds a charge was tested only in PBEsol or r²SCAN, so a state that is left out might be held with the Fermi level between r²SCAN's band edge and HSE06's. One of the runs for O on C (4−) gave no usable energy, so a cheaper form may have been missed. A hole or an electron in a wide orbital that is made of a band's own states is taken to move with that band's edge from r²SCAN to HSE06. The formation energies above include that change, which is 0.86 eV for the C vacancy (2+), 0.86 eV for C on O (4+), 0.43 eV for C on N (+, spin 1), 0.86 eV for C on N (2+, spin 1/2), 0.86 eV for O on H (+), 0.86 eV for O on H (3+, spin 1), 0.43 eV for O on H (2+, spin 3/2), 0.86 eV for N on Pb (+), 0.43 eV for N on H (3+, spin 1/2), 0.87 eV for the O vacancy (2−), 0.44 eV for the O vacancy (−, spin 1/2), 0.87 eV for Pb on O (2−), 1.75 eV for Pb on O (4−), 0.44 eV for Pb on O (−, spin 1/2), 0.87 eV for Pb on O (3−, spin 1/2), 0.87 eV for C on Pb (2−), 0.87 eV for C on H (3−) and 0.87 eV for H on O (−)."]}, "run_times": {"this_property": ["Our DFT code, r²SCAN single point, 2 runs (40 atoms): 8 s (36 k-points) and 19 s (120 k-points) on 16 vCPUs (AMD EPYC).", "Our DFT code, r²SCAN single point with band energies, 4 runs (40 atoms): from 12 s (36 k-points, bands at 30 k-points) to 23 s (60 k-points, bands at 4 k-points) on 16 vCPUs (AMD EPYC), summing to 77 s.", "Our DFT code, HSE06 single point with band energies (40 atoms, 36 k-points, bands at 3 k-points): 2.5 min on 32 vCPUs (Intel Xeon).", "Our DFT code, r²SCAN DFPT Γ-point phonons, permittivity and Born charges with their ground state (40 atoms, 48 k-points, further k-points of its own for the field's response): 4.3 min on 16 vCPUs (Intel Xeon).", "pydefect, finite-size charge corrections, 740 runs: 2 to 5 s each on 4 vCPUs, summing to 31 min.", "Our DFT code, r²SCAN DFPT permittivity and Born charges with their ground state (40 atoms, 48 k-points, further k-points of its own for the field's response): 56 s on 16 vCPUs (Intel Xeon).", "Our DFT code, RPA@r²SCAN dielectric matrix at one q-point with its ground state (40 atoms, 2 k-points, 1,708 empty bands, 150 eV screening cutoff): 29 s on 16 vCPUs (AMD EPYC).", "Our DFT code, DD-RSH-CAM single point (40 atoms, 36 k-points): 2.3 min on 32 vCPUs (Intel Xeon).", "Our DFT code, DD-RSH-CAM's screened stand-in single point with band energies (40 atoms, 36 k-points, bands at 3 k-points): 3.9 min on 32 vCPUs (Intel Xeon).", "Its runs, timed or not, include those on the perfect crystal, and any on an element, but not those behind its hull of competing phases."]}}